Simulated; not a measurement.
{"material": "Pnma GeSe(100) on I4/mmm Ca₄Sb₂O(001)", "family": "junctions of semiconductors and insulators", "design": {"substrate": "Ca4Sb2O", "film": "GeSe", "fit": 1}, "method": "One abrupt interface between two stoichiometric slabs in vacuum, at 0 K, with the film strained to the substrate. Indices are on the axes of each space group's standard setting. Each crystal was relaxed beforehand in r²SCAN+rVV10 in VASP. The learned potential PET-MAD ranked its faces and endings, and with D3 chose the arrangement, and but for magnetic metals and some other magnets set the film's thinning and inner displacements and each slab's far face, which DFT holds as they are. r²SCAN+rVV10 in our DFT code (PAW, 480 eV, dipole correction) relaxed up to 6 Å on each side of the interface, and the same atoms of each slab alone, for up to three pairs of endings. The values are those of the pair with the highest work of separation less the cost of its two cuts, which is the potential's less what the bare slabs gain in DFT. Band edges are those of the unstrained bulk crystals in HSE06, plus any spin–orbit shift from r²SCAN in VASP, lined up by the atoms' potentials in each slab's middle, and followed to the interface along any field there.", "check_against_measurements": {"summary": "The valence offsets were compared with published measurements on 103 pairs, whatever face was measured, and the conduction offsets on 40, many of them derived from measured gaps. They were 0.91 and 0.93 eV off (root mean square). Half of the valence offsets were within 0.38 eV, but 19 missed by over 1 eV, and the worst by 3.9 eV. Sorted afterwards, those with a face that is said to be made neutral by a partly filled plane, or with a warning of a field, did no better than predicting no change, and those with a gap of over 6 eV were about 1.2 eV off. The work and the dipole are unchecked. About a fifth of the library was added after this comparison: most of its magnets, ordered alloys and semimetals, every crystal of over 24 atoms, and those with Pr, Nd or a noble gas.", "properties": {"valence offset": {"bar": "missed, with a mean error in a change of 0.92 eV, against a bar of 0.35 and 1.76 for predicting no change", "least_change_taken_as_resolved": "0.95 eV"}, "conduction offset": {"bar": "missed, with a mean error in a change of 0.70 eV, against a bar of 0.35 and 1.42 for predicting no change", "least_change_taken_as_resolved": "0.95 eV"}}}, "known_limit": "Our DFT code often warns that a k-mesh, which is shifted off Γ, lacks the crystal's symmetry. For 107 bulk crystals with that warning, the HSE06 gaps were within 0.1 eV of VASP's. Its effect on the slabs is untested.", "warnings": ["Nothing tests how far the two crystals would react in time, or whether this interface could be grown. Other faces, endings or oxygen contents can give very different values."], "caution": "Some of these results are doubtful; see the notes after them.", "substrate": {"formula": "Ca4Sb2O", "space_group": "I4/mmm", "lattice_lengths_A": [4.679, 4.679, 16.253], "face": "(001)", "cells_in_the_ending": 1, "outer_planes_before_relaxing": "Ca, Sb at 0.4 Å, Ca₂O at 2.7 Å", "on_the_relaxed_bare_face": "each element's outermost atom lies at a depth of 0.0 Å for Ca, 0.2 Å for Sb and 2.5 Å for O", "hse06_gap_eV": 1.36, "r2scan_rvv10_gap_without_spin_orbit_coupling_eV": 1.24, "spin_orbit_coupling_included": true, "bare_ionisation_energy_eV": 4.02, "bare_electron_affinity_eV": 2.66}, "film": {"formula": "GeSe", "space_group": "Pnma", "lattice_lengths_A": [10.904, 3.785, 4.571], "face": "(100)", "cells_in_the_ending": 1, "outer_planes_before_relaxing": "GeSe, GeSe at 2.6 Å", "on_the_relaxed_bare_face": "each element's outermost atom lies at a depth of 0.0 Å for Ge and 0.2 Å for Se", "note": "The lattice lengths are the unstrained crystal's, and the bare levels the strained film's.", "hse06_gap_eV": 1.33, "r2scan_rvv10_gap_without_spin_orbit_coupling_eV": 1.04, "spin_orbit_coupling_included": true, "bare_ionisation_energy_eV": 4.99, "bare_electron_affinity_eV": 3.66}, "fit": "5 cells of GeSe(100) on 4 of Ca₄Sb₂O(001), with [001] along [010], in 87.6 Å² and 184 atoms; the film is strained by +2.4% and −1.1% in the plane and −0.3% along its normal", "values": {"valence_offset_eV": -0.39, "conduction_offset_eV": -0.42, "work_of_separation_J_per_m2": 0.68, "shortest_distance_across_A": 2.9, "interface_dipole_eV": 0.58, "alignment": "staggered (type II), with the lower conduction edge in GeSe and the higher valence edge in Ca₄Sb₂O"}, "standard_errors": {}, "definitions": {"valence_offset_eV": "The film's valence edge less the substrate's.", "conduction_offset_eV": "The film's conduction edge less the substrate's.", "work_of_separation_J_per_m2": "The energy to part the interface into two relaxed slabs, with the film still strained.", "shortest_distance_across_A": "The shortest distance between an atom of the substrate and one of the film.", "interface_dipole_eV": "How far joining raises the film's levels against the substrate's, from where a common vacuum level puts them."}, "search": ["the learned potential PET-MAD, with D3's dispersion, relaxed 32 placings, and has a work of separation of 0.71 J/m² for this one", "Ca₄Sb₂O ends, before relaxing and in one cell of its face, in Ca, Sb at 0.4 Å, Ca₂O at 2.7 Å", "GeSe ends, before relaxing and in one cell of its face, in GeSe, GeSe at 2.6 Å"], "other_endings": [], "bonding": "shortest distance across 2.90 Å (Ge–Sb, the film's atom first); contacts within 1.17 times their covalent radii and 0.7 Å of both atoms' shortest: Ge–Sb 1.1 per nm² at 2.90 Å, Se–Ca 4.6 per nm² at 2.96–3.15 Å, Ge–Ca 2.3 per nm² at 3.20–3.25 Å", "structure": {"cell_A": [[4.679, 0.0, 0.0], [0.0, 18.716, 0.0], [0.0, 0.0, 64.0]], "symbols": "Ca Sb Ca Ca O Sb Ca Ca Sb Ca Ca O Sb Ca Ca Sb Ca Ca O Sb Ca Ca Sb Ca Ca O Sb Ca Ca Sb Ca Ca O Sb Ca Ca Sb Ca Ca O Sb Ca Ca Sb Ca Ca O Sb Ca Ca Sb Ca Ca O Sb Ca Ca Sb Ca Ca O Sb Ca Ca Sb Ca Ca O Sb Ca Ca Sb Ca Ca O Sb Ca Ca Sb Ca Ca O Sb Ca Ge Se Se Ge Ge Se Se Ge Ge Se Se Ge Ge Se Se Ge Ge Se Se Ge Ge Se Se Ge Ge Se Se Ge Ge Se Se Ge Ge Se Se Ge Ge Se Se Ge Ge Se Se Ge Ge Se Se Ge Ge Se Se Ge Ge Se Se Ge Ge Se Se Ge Ge Se Se Ge Ge Se Se Ge Ge Se Se Ge Ge Se Se Ge Ge Se Se Ge Ge Se Se Ge Ge Se Se Ge Ge Se Se Ge Ge Se Se Ge Ge Se Se Ge", "substrate_atoms": 84, "positions_from_the_learned_potential_A": [[0.0, 18.72, 7.59], [2.34, 2.34, 7.83], [2.34, 4.68, 10.12], [0.0, 2.34, 10.12], [4.68, 4.68, 10.06], [2.34, 2.34, 12.38], [4.68, 4.68, 12.81], [2.34, 2.34, 15.56], [4.68, 4.68, 15.98], [4.68, 2.34, 18.25], [2.34, 4.68, 18.25], [2.34, 2.34, 18.25], [4.68, 4.68, 20.51], [2.34, 2.34, 20.93], [0.0, 0.0, 23.69], [2.34, 2.34, 24.11], [2.34, 0.04, 26.36], [0.0, 2.35, 26.35], [0.0, 0.01, 26.15], [2.33, 2.35, 28.61], [0.02, 4.62, 29.43], [0.0, 4.68, 7.59], [2.34, 7.02, 7.83], [2.34, 9.35, 10.12], [0.0, 7.02, 10.12], [4.68, 9.36, 10.06], [2.34, 7.02, 12.38], [4.68, 9.36, 12.81], [2.34, 7.02, 15.56], [4.68, 9.36, 15.98], [4.68, 7.02, 18.25], [2.34, 9.36, 18.25], [2.34, 7.02, 18.25], [4.68, 9.36, 20.51], [2.34, 7.02, 20.93], [0.0, 4.68, 23.69], [2.34, 7.02, 24.11], [2.34, 4.65, 26.36], [4.68, 6.96, 26.36], [0.0, 4.67, 26.13], [2.34, 6.98, 28.63], [0.02, 9.31, 29.0], [0.0, 9.36, 7.59], [2.34, 11.7, 7.83], [2.34, 14.03, 10.12], [0.0, 11.7, 10.12], [4.68, 14.04, 10.06], [2.34, 11.7, 12.38], [4.68, 14.04, 12.81], [2.34, 11.7, 15.56], [4.68, 14.04, 15.98], [4.68, 11.7, 18.25], [2.34, 14.04, 18.25], [2.34, 11.7, 18.25], [4.68, 14.04, 20.51], [2.34, 11.7, 20.93], [0.0, 9.36, 23.69], [2.34, 11.7, 24.11], [2.34, 9.31, 26.35], [4.68, 11.69, 26.36], [4.68, 9.35, 26.41], [2.34, 11.7, 28.57], [0.01, 14.06, 28.96], [0.0, 14.04, 7.59], [2.34, 16.38, 7.83], [2.34, 18.71, 10.12], [0.0, 16.38, 10.12], [4.68, 18.71, 10.06], [2.34, 16.38, 12.38], [4.68, 18.72, 12.81], [2.34, 16.38, 15.56], [4.68, 18.72, 15.98], [4.68, 16.38, 18.25], [2.34, 18.72, 18.25], [2.34, 16.38, 18.25], [4.68, 18.72, 20.51], [2.34, 16.38, 20.93], [0.0, 14.04, 23.69], [2.34, 16.38, 24.11], [2.34, 14.07, 26.34], [0.0, 16.43, 26.36], [4.68, 14.04, 26.42], [2.34, 16.41, 28.63], [0.03, 0.08, 29.38], [4.27, 9.95, 56.41], [1.31, 8.07, 56.18], [3.66, 9.95, 53.94], [1.94, 8.08, 53.71], [0.81, 9.95, 50.93], [3.78, 8.07, 50.64], [1.45, 9.94, 48.44], [3.15, 8.07, 48.15], [4.3, 9.93, 45.49], [1.32, 8.07, 45.21], [3.66, 9.94, 43.0], [1.96, 8.06, 42.72], [0.81, 9.95, 40.05], [3.78, 8.07, 39.77], [1.45, 9.94, 37.56], [3.15, 8.07, 37.28], [4.48, 9.99, 34.47], [1.48, 8.09, 34.24], [3.79, 9.9, 31.81], [2.04, 8.02, 31.62], [4.27, 13.69, 56.41], [1.31, 11.82, 56.18], [3.66, 13.69, 53.94], [1.94, 11.82, 53.71], [0.81, 13.69, 50.93], [3.78, 11.81, 50.64], [1.45, 13.68, 48.44], [3.15, 11.82, 48.15], [4.3, 13.67, 45.49], [1.32, 11.81, 45.21], [3.66, 13.68, 43.0], [1.96, 11.8, 42.72], [0.81, 13.69, 40.05], [3.78, 11.81, 39.77], [1.45, 13.68, 37.56], [3.15, 11.82, 37.28], [4.48, 13.65, 34.46], [1.47, 11.81, 34.27], [3.8, 13.72, 31.78], [2.08, 11.81, 31.46], [4.27, 17.43, 56.41], [1.31, 15.56, 56.18], [3.66, 17.43, 53.94], [1.94, 15.56, 53.71], [0.81, 17.43, 50.93], [3.78, 15.56, 50.64], [1.45, 17.43, 48.44], [3.15, 15.56, 48.15], [4.3, 17.42, 45.49], [1.32, 15.55, 45.21], [3.66, 17.42, 43.0], [1.96, 15.55, 42.72], [0.81, 17.43, 40.05], [3.78, 15.56, 39.77], [1.45, 17.43, 37.56], [3.15, 15.56, 37.28], [4.47, 17.34, 34.59], [1.48, 15.54, 34.26], [3.77, 17.47, 32.0], [2.05, 15.61, 31.56], [4.27, 2.46, 56.41], [1.31, 0.59, 56.18], [3.66, 2.46, 53.94], [1.94, 0.59, 53.71], [0.81, 2.46, 50.93], [3.78, 0.58, 50.64], [1.45, 2.45, 48.44], [3.15, 0.59, 48.15], [4.3, 2.44, 45.49], [1.32, 0.58, 45.21], [3.66, 2.45, 43.0], [1.96, 0.57, 42.72], [0.81, 2.46, 40.05], [3.78, 0.58, 39.77], [1.45, 2.45, 37.56], [3.15, 0.59, 37.28], [4.42, 2.45, 34.61], [1.45, 0.58, 34.31], [3.75, 2.46, 32.07], [2.02, 0.59, 31.87], [4.27, 6.2, 56.41], [1.31, 4.33, 56.18], [3.66, 6.2, 53.94], [1.94, 4.33, 53.71], [0.81, 6.2, 50.93], [3.78, 4.33, 50.64], [1.45, 6.2, 48.44], [3.15, 4.33, 48.15], [4.3, 6.19, 45.49], [1.32, 4.32, 45.21], [3.66, 6.19, 43.0], [1.96, 4.32, 42.72], [0.81, 6.2, 40.05], [3.78, 4.33, 39.77], [1.45, 6.2, 37.56], [3.15, 4.33, 37.28], [4.45, 6.28, 34.59], [1.44, 4.33, 34.32], [3.77, 6.16, 32.02], [2.02, 4.31, 31.9]], "relaxed_positions_A": [[0.0, 18.72, 7.59], [2.34, 2.34, 7.83], [2.34, 4.68, 10.12], [0.0, 2.34, 10.12], [4.68, 4.68, 10.06], [2.34, 2.34, 12.38], [4.68, 4.68, 12.81], [2.34, 2.34, 15.56], [4.68, 4.68, 15.98], [4.68, 2.34, 18.25], [2.34, 4.68, 18.25], [2.34, 2.34, 18.25], [4.68, 4.68, 20.51], [2.34, 2.34, 20.93], [0.0, 0.0, 23.69], [2.34, 2.34, 24.11], [2.34, 0.04, 26.35], [-0.0, 2.35, 26.34], [-0.0, 0.01, 26.19], [2.32, 2.35, 28.64], [0.01, 4.63, 29.41], [0.0, 4.68, 7.59], [2.34, 7.02, 7.83], [2.34, 9.35, 10.12], [0.0, 7.02, 10.12], [4.68, 9.36, 10.06], [2.34, 7.02, 12.38], [4.68, 9.36, 12.81], [2.34, 7.02, 15.56], [4.68, 9.36, 15.98], [4.68, 7.02, 18.25], [2.34, 9.36, 18.25], [2.34, 7.02, 18.25], [4.68, 9.36, 20.51], [2.34, 7.02, 20.93], [0.0, 4.68, 23.69], [2.34, 7.02, 24.11], [2.34, 4.65, 26.35], [4.68, 6.96, 26.35], [-0.0, 4.67, 26.16], [2.33, 6.98, 28.63], [-0.01, 9.32, 28.97], [0.0, 9.36, 7.59], [2.34, 11.7, 7.83], [2.34, 14.03, 10.12], [0.0, 11.7, 10.12], [4.68, 14.04, 10.06], [2.34, 11.7, 12.38], [4.68, 14.04, 12.81], [2.34, 11.7, 15.56], [4.68, 14.04, 15.98], [4.68, 11.7, 18.25], [2.34, 14.04, 18.25], [2.34, 11.7, 18.25], [4.68, 14.04, 20.51], [2.34, 11.7, 20.93], [0.0, 9.36, 23.69], [2.34, 11.7, 24.11], [2.33, 9.31, 26.35], [4.67, 11.69, 26.34], [4.67, 9.35, 26.43], [2.32, 11.7, 28.57], [-0.02, 14.06, 28.93], [0.0, 14.04, 7.59], [2.34, 16.38, 7.83], [2.34, 18.71, 10.12], [0.0, 16.38, 10.12], [4.68, 18.71, 10.06], [2.34, 16.38, 12.38], [4.68, 18.72, 12.81], [2.34, 16.38, 15.56], [4.68, 18.72, 15.98], [4.68, 16.38, 18.25], [2.34, 18.72, 18.25], [2.34, 16.38, 18.25], [4.68, 18.72, 20.51], [2.34, 16.38, 20.93], [0.0, 14.04, 23.69], [2.34, 16.38, 24.11], [2.33, 14.07, 26.34], [-0.0, 16.43, 26.35], [4.67, 14.05, 26.42], [2.33, 16.41, 28.62], [0.03, 0.07, 29.34], [4.29, 9.94, 56.4], [1.33, 8.07, 56.17], [3.69, 9.94, 53.93], [1.97, 8.07, 53.7], [0.83, 9.94, 50.91], [3.8, 8.07, 50.63], [1.47, 9.94, 48.42], [3.18, 8.07, 48.14], [4.32, 9.93, 45.48], [1.35, 8.06, 45.19], [3.69, 9.94, 42.99], [1.98, 8.06, 42.7], [0.83, 9.94, 40.04], [3.8, 8.07, 39.76], [1.47, 9.94, 37.55], [3.18, 8.07, 37.27], [4.48, 9.98, 34.46], [1.48, 8.08, 34.28], [3.86, 9.89, 31.79], [2.08, 8.02, 31.61], [4.29, 13.69, 56.4], [1.33, 11.82, 56.17], [3.69, 13.69, 53.93], [1.97, 11.82, 53.7], [0.83, 13.69, 50.91], [3.8, 11.81, 50.63], [1.47, 13.68, 48.42], [3.18, 11.82, 48.14], [4.32, 13.67, 45.48], [1.35, 11.81, 45.19], [3.69, 13.68, 42.99], [1.98, 11.8, 42.7], [0.83, 13.69, 40.04], [3.8, 11.81, 39.76], [1.47, 13.68, 37.55], [3.18, 11.82, 37.27], [4.48, 13.66, 34.45], [1.47, 11.81, 34.3], [3.87, 13.71, 31.77], [2.14, 11.8, 31.46], [4.29, 17.43, 56.4], [1.33, 15.56, 56.17], [3.69, 17.43, 53.93], [1.97, 15.56, 53.7], [0.83, 17.43, 50.91], [3.8, 15.55, 50.63], [1.47, 17.42, 48.42], [3.18, 15.56, 48.14], [4.32, 17.41, 45.48], [1.35, 15.55, 45.19], [3.69, 17.42, 42.99], [1.98, 15.54, 42.7], [0.83, 17.43, 40.04], [3.8, 15.55, 39.76], [1.47, 17.42, 37.55], [3.18, 15.56, 37.27], [4.46, 17.34, 34.57], [1.48, 15.54, 34.3], [3.8, 17.48, 31.99], [2.11, 15.6, 31.55], [4.29, 2.46, 56.4], [1.33, 0.59, 56.17], [3.69, 2.46, 53.93], [1.97, 0.59, 53.7], [0.83, 2.46, 50.91], [3.8, 0.58, 50.63], [1.47, 2.45, 48.42], [3.18, 0.59, 48.14], [4.32, 2.44, 45.48], [1.35, 0.58, 45.19], [3.69, 2.45, 42.99], [1.98, 0.57, 42.7], [0.83, 2.46, 40.04], [3.8, 0.58, 39.76], [1.47, 2.45, 37.55], [3.18, 0.59, 37.27], [4.42, 2.44, 34.61], [1.46, 0.58, 34.31], [3.75, 2.46, 32.07], [2.04, 0.59, 31.85], [4.29, 6.2, 56.4], [1.33, 4.33, 56.17], [3.69, 6.2, 53.93], [1.97, 4.33, 53.7], [0.83, 6.2, 50.91], [3.8, 4.32, 50.63], [1.47, 6.19, 48.42], [3.18, 4.33, 48.14], [4.32, 6.18, 45.48], [1.35, 4.32, 45.19], [3.69, 6.19, 42.99], [1.98, 4.31, 42.7], [0.83, 6.2, 40.04], [3.8, 4.32, 39.76], [1.47, 6.19, 37.55], [3.18, 4.33, 37.27], [4.45, 6.28, 34.58], [1.45, 4.33, 34.32], [3.78, 6.14, 32.01], [2.03, 4.31, 31.88]], "largest_force_eV_per_A": 0.06}, "notes_on_the_results": {"warnings": ["The calculated cell of GeSe differs in shape from its measured one by over 5%, so the fit and the strains may not be the real crystal's."]}, "run_times": ["structure search with the learned potential PET-MAD and D3 (184 atoms): 217 s on 16 vCPUs (AMD EPYC).", "r²SCAN+rVV10 potentials and edges of a bulk crystal in our DFT code, 2 runs (7 to 8 atoms): 7 to 9 s each on 16 vCPUs (AMD EPYC).", "HSE06 band edges of a bulk crystal in our DFT code, 2 runs (7 to 8 atoms): 9 to 10 s each on 16 vCPUs (AMD EPYC).", "r²SCAN+rVV10 relaxation of a slab in our DFT code, 3 runs (84 to 184 atoms): 61 to 1,164 s each on 16 vCPUs (Intel Xeon).", "r²SCAN+rVV10 single point of a slab in our DFT code (184 atoms): 490 s on 60 vCPUs (Intel Xeon).", "r²SCAN+rVV10 single point of a slab in our DFT code, 2 runs (84 to 100 atoms): 78 to 320 s each on 16 vCPUs (AMD EPYC, Intel Xeon)."]}